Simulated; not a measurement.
{"formula": "Rb2Mn3O4", "space_group": "C2/c", "property": "Bader charges", "method": {"name": "r²SCAN+U (U = 1.7 eV on Mn), with Bader's analysis of the density", "program": "our DFT code", "known_error": "In our tests on over 100 crystals, our DFT code's and VASP's mean charges of an element differed by 0.01 e in the median, and by about 0.3 e at most, in perchlorates, where our DFT code's match a calculation with all the electrons."}, "notes": ["A Bader charge is not an oxidation state: in a salt it's usually smaller, and in an alloy it also counts how the atoms share the space.", "Our own script averages the atoms' charges, and gives any maximum of the density on a bond between two like atoms of a non-metal or metalloid to those atoms.", "The remaining notes are on the crystal's structure and ground state.", "In our tests on oxides of divalent Mn or Ni, the gap in r²SCAN with a U was mostly too narrow, by up to 1.8 eV.", "r²SCAN+U can choose the wrong magnetic order, or give one to a crystal that really has none."], "caution": "The crystal's structure or ground state is in some doubt; see the notes after the results.", "structure": {"cell": {"a": 15.507, "b": 6.693, "c": 5.851, "beta": 101.83}, "sites": [["Rb", "8f", 0.1156, 0.1251, 0.4953], ["Mn", "4e", 0, 0.5195, 0.25], ["Mn", "8f", 0.1936, 0.3856, 0.0825], ["O", "8f", 0.0614, 0.3297, 0.0419], ["O", "8f", 0.2412, 0.3746, 0.7815]], "relaxed_in": "r²SCAN+U (U = 1.7 eV on Mn)", "starting_structure": "a calculated one from the Materials Project"}, "values": {"mean_charges_e": {"Rb": 0.8, "Mn": 1.38, "O": -1.44}, "mean_basin_volumes_Å3": {"Rb": 24.1, "Mn": 12.2, "O": 16.0}}, "ground_state": {"method": "r²SCAN+U", "program": "our DFT code", "energy_above_hull_meV_per_atom": 0, "magnetic_order": "antiferromagnetic"}, "notes_on_the_results": {"notes": ["The remaining notes are on the crystal's structure and ground state.", "A non-collinear magnetic order, of which none was calculated, is likely to be lower."]}, "run_times": {"this_property": ["Our DFT code, r²SCAN+U single point with Bader charges (18 atoms, 144 k-points, spin-polarised): 54 s on 16 vCPUs (AMD EPYC)."]}}